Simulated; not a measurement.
{"formula": "Cs2RbAg2Br7", "space_group": "I4/mmm", "property": "electric field gradients and quadrupole couplings", "method": {"name": "r²SCAN+rVV10", "program": "dft", "known_error": "In our tests on 74 crystals, 83 quadrupole couplings of various elements lay typically 10% from the measured ones, and within 25% four times in five, though small ones can be far off."}, "notes": ["The gradients are for atoms at rest. Vzz is the tensor's principal value of largest size. A coupling is the size of eQVzz/h, for the isotope's tabulated quadrupole moment Q (Stone, IAEA, INDC(NDS)-0833, 2021). A site's number counts its element's sites in the structure's order."], "caution": "Some of these results are doubtful; see the notes after them.", "structure": {"cell": {"a": 5.371, "c": 27.826}, "sites": [["Cs", "4e", 0, 0, 0.1794], ["Rb", "2a", 0, 0, 0], ["Ag", "4e", 0, 0, 0.4047], ["Br", "2b", 0, 0, 0.5], ["Br", "4e", 0, 0, 0.3081], ["Br", "8g", 0, 0.5, 0.0892]], "relaxed_in": "r²SCAN+rVV10", "starting_structure": "a calculated one from the Alexandria database"}, "values": {"sites": {"Cs": {"Vzz_1e21_V_per_m2": -0.38, "asymmetry": 0.0, "isotope": "133Cs", "quadrupole_coupling_size_MHz": 0.032, "highest_NQR_line_MHz": 0.007}, "Rb": {"Vzz_1e21_V_per_m2": -0.05, "asymmetry": 0.0, "isotope": "87Rb", "quadrupole_coupling_size_MHz": 0.162, "highest_NQR_line_MHz": 0.081}, "Ag": {"Vzz_1e21_V_per_m2": null}, "Br1": {"Vzz_1e21_V_per_m2": 56.2, "asymmetry": 0.0, "Vzz_axis": "along c (towards a neighbouring Ag)", "isotope": "79Br", "quadrupole_coupling_size_MHz": 420, "highest_NQR_line_MHz": 210}, "Br2": {"Vzz_1e21_V_per_m2": 21.7, "asymmetry": 0.0, "Vzz_axis": "along c (towards a neighbouring Ag)", "isotope": "79Br", "quadrupole_coupling_size_MHz": 162, "highest_NQR_line_MHz": 81.0}, "Br3": {"Vzz_1e21_V_per_m2": 42.0, "asymmetry": 0.04, "Vzz_axis": "at right angles to c (towards a neighbouring Ag)", "isotope": "79Br", "quadrupole_coupling_size_MHz": 314, "highest_NQR_line_MHz": 157}}}, "ground_state": {"method": "r²SCAN+rVV10", "program": "dft", "energy_above_hull_meV_per_atom": 13, "magnetic_order": "none"}, "notes_on_the_results": {"notes": ["In 10²¹ V/m², Vzz comes out as −0.88 (asymmetry 0.00) at Ag. That isn't given as a value, since it changes much with the k-points.", "By Löwdin's projections, Br1's p orbital along the axis of Vzz holds 1.52 electrons, and the two across it 1.96 each on average; Br2's p orbital along the axis of Vzz holds 1.71 electrons, and the two across it 1.87 each on average; Br3's p orbital along the axis of Vzz holds 1.62 electrons, and the two across it 1.91 each on average. These counts move charge from anions to cations, so they compare only between sites with like neighbours, and to about 0.03 electron. In our tests such counts followed large changes of a gradient, but not always those of about 10%.", "At Cs and Rb, a coarser mesh of k-points may change the gradient by up to a quarter, or by 0.04 × 10²¹ V/m² where it is small.", "The remaining notes are on the crystal's structure and ground state.", "By the formula's charges, there are holes on its Ag or its anions, which r²SCAN+rVV10 may spread too far. So the real crystal may have moments or a gap, as most other salts with such holes do in our calculations."]}, "run_times": {"this_property": ["r²SCAN+rVV10 single point with electric field gradients, 2 runs (12 atoms): 12 s (243 k-points) and 16 s (576 k-points) on 16 vCPUs (Intel Xeon).", "r²SCAN+rVV10 single point (12 atoms, 243 k-points): 18 s on 16 vCPUs (Intel Xeon).", "Together these used 12 vCPU-minutes."]}}